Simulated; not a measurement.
{"formula": "EuNb2V2O11", "space_group": "R-3m", "property": "Mössbauer parameters", "of": {"nucleus": "151Eu"}, "method": {"name": "r²SCAN", "program": "dft", "known_error": "In our tests its isomer shifts missed 26 measured ones by 1.3 mm/s on average, of a range of 14."}, "notes": ["The parameters are for atoms at rest. Velocities are for the γ ray of 21.54 keV. The coupling is eQVzz, for the ground level's tabulated quadrupole moment Q of +903 mb (Stone, IAEA, INDC(NDS)-0833, 2021).", "The isomer shift is against EuF₃, from the density at the nucleus by a straight line that is fitted to the measured shifts of 26 sites. It spreads the shifts of Eu(II) about half as widely again as they are measured. For Eu(III) it has held only in oxides and a fluoride. Beside Cl and Br, r²SCAN left that ion partly divalent, and its shift 4 mm/s too low. We haven't compared this nucleus's calculated couplings with measured ones.", "Spin–orbit coupling is left out, which can move the gradients at and beside Eu. In our tests it moved some heavy elements' by next to nothing, and Bi's in Bi₂Se₃ by over half.", "The gradients are those of the magnetic state, whose order, uneven filling of the orbitals or slight distortion can give a site a gradient or an asymmetry that the structure's symmetry forbids.", "In a metal, Eu that is really trivalent or of intermediate valence can come out too nearly divalent, with a shift that is several mm/s too low.", "The remaining notes are on the crystal's structure and ground state.", "r²SCAN can make the volume of a compound of divalent Eu 5% too small.", "r²SCAN can choose the wrong magnetic order in a metal."], "caution": "The crystal's structure or ground state is in some doubt; see the notes after the results.", "values": {"sites": {"Eu": {"isomer_shift_mm_per_s": -11.2, "quadrupole_coupling_mm_per_s": -32.02, "Vzz_1e21_V_per_m2": -25.5, "asymmetry": 0.07, "Vzz_axis": "along c"}}}, "structure": {"cell": {"a": 5.548, "c": 26.564}, "sites": [["Eu", "3a", 0, 0, 0], ["Nb", "6c", 0, 0, 0.1286], ["V", "6c", 0, 0, 0.3905], ["O", "6c", 0, 0, 0.3289], ["O", "9d", 0.5, 0, 0.5], ["O", "18h", 0.1603, 0.8397, 0.0764]], "relaxed_in": "r²SCAN", "starting_structure": "a guess, made by putting other elements into another crystal's structure, and relaxing or resizing it with learned potentials"}, "ground_state": {"method": "r²SCAN", "program": "dft", "energy_above_hull_meV_per_atom": 19, "magnetic_order": "ferromagnetic", "kind_of_order_is_decided_in_this_method": false}, "notes_on_the_results": {"notes": ["No hyperfine field is given, since in our tests at Eu and Gd its contact part was 3 to 8 times the whole measured field.", "The remaining notes are on the crystal's structure and ground state.", "The magnetic order is undecided, since the lowest states are too close to rank with confidence.", "r²SCAN puts europium's filled 4f states too high, which often closes a gap, and then makes its magnetic order unreliable. In that functional the crystal's electrons nearly fill whole bands, so the real one may well be a semiconductor."]}, "run_times": {"this_property": ["r²SCAN single point with electric field gradients, 2 runs (16 atoms, spin-polarised): 4.3 min (768 k-points) and 8.0 min (405 k-points) on 16 vCPUs (Intel Xeon)."]}}